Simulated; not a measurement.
{"formula": "BaAu3Ge", "space_group": "P4/nmm", "property": "dilute substitutional solute", "of": {"solute": "Ga"}, "method": {"name": "r²SCAN supercell, relaxed in a fixed cell and corrected for its strain", "program": "dft", "known_error": "In pure non-magnetic metals, plain r²SCAN missed 22 measured heats of solution by 0.13 eV on average and up to 0.5, 32 changes of volume by 0.6 Å³ and up to 3.8, with transition metals' the worst, and 18 bindings with a vacancy by 0.07 eV and up to 0.2, and all three heats at saturation were 0.3 to 0.7 eV too high; no compound was checked."}, "notes": ["One atom of Ga took the place of one of Ge or Au or Ba in a supercell of 60 atoms that repeats every 10.8 Å, and the atoms were relaxed in the fixed cell. Each of four unlike sites was calculated.", "An element's sites are numbered in the order in which the structure lists them.", "The values leave out spin–orbit coupling."], "caution": "Some of these results are doubtful; see the notes after them.", "structure": {"origin_choice": 2, "cell": {"a": 6.538, "c": 5.498}, "sites": [["Ba", "2a", 0.75, 0.25, 0], ["Au", "2c", 0.25, 0.25, 0.1764], ["Au", "4e", 0, 0, 0.5], ["Ge", "2c", 0.25, 0.25, 0.7145]], "relaxed_in": "r²SCAN", "starting_structure": "a calculated one from the Materials Cloud three-dimensional crystals database, as copied in the data set Massive Atomic Diversity"}, "values": {"heat_of_solution_from_its_element_eV": null, "heat_of_solution_at_saturation_eV": null, "change_of_volume_Å3_per_solute_atom": null}, "ground_state": {"method": "r²SCAN", "program": "dft", "energy_above_hull_meV_per_atom": 0, "magnetic_order": "none"}, "notes_on_the_results": {"notes": ["With the Ga on Ba, a check fails. One Ge lies 7.8 Å away, about as far as the supercell reaches, yet its bond to one Au, which is 7.2 Å from the defect, goes from 2.96 to 3.22 Å. So the distortion may be that of the defect and its copies together, and a lone one's may differ. So the numbers below are only as calculated, and none counts as a value.", "Its heat of solution on Ge is −0.67 eV, counted from α-Ga (space group Cmce), so dissolving it gives off heat. That is for the growth of the host that favours the solute most, with a chemical potential, counted from the element at 0 K, of −0.31 eV for Ge, in equilibrium with solid BaAu₅ from the Materials Project and solid BaAu₂ from the Materials Project. The heat would be −0.13 eV on Au1, 0.22 eV on Au2 and 0.28 eV on Ba, in the growth that favours each. So those differences needn't be site preferences. The Ga prefers the site of Ge to that of Au1 by 0.70 eV where the host is grown poorest in Ge, the site of Ge to that of Au1 by 0.38 eV where it is poorest in Au, and the site of Ge to that of Au1 by 0.59 eV where it is poorest in Ba. At saturation the heat on Ge is −0.09 eV, with chemical potentials, counted from the elements at 0 K, of −0.59 eV for Ga and −0.32 eV for Ge, in equilibrium with solid BaAu₃Ga from our own calculations. That heat depends on how stable solid BaAu₃Ga really is, for which only a predicted structure was used. With little or no cost even then, it may dissolve far beyond the dilute limit, or form a compound that isn't listed.", "With the Ga on Ge, relaxing moves the nearest atoms: 6 Au by between 0.11 Å inwards and 0.04 Å outwards. The Ga ends 0.08 Å off the site, and as nearest neighbours has 6 Au at 2.54 to 2.77 Å. By the cell's stress and the host's bulk modulus, each atom of Ga would swell the crystal by 0.6 Å³, or 2% of a mean atom's volume. One Au lies 8.0 Å away, about as far as the supercell reaches, yet its bond to one Ge, which is 5.5 Å from the defect, goes from 2.96 to 3.08 Å. So the distortion may be that of the defect and its copies together, and a lone one's may differ. This state has no moments, and no run started with one on the solute.", "On Au1 the Ga would change the volume by −3.0 Å³, and has 4 Au at 2.68 Å and 2 Ge at 2.68 to 2.92 Å. On Au2 it would change the volume by −1.2 Å³, and has 2 Ge at 2.70 Å and 6 Au at 2.73 to 3.11 Å.", "No site between the atoms was calculated. Each cell was relaxed again after the Ga had been pushed 0.3 Å off its place, so that no symmetry could hold it. That lowered the cell's energy by 0.21 eV for the lone Ga on Ba, and the results above are for that form. A lower form may still have been missed. Zero-point motion and the entropy of vibrations are left out."]}, "run_times": {"this_property": ["Choice of a supercell: 3 s on 16 vCPUs (AMD EPYC).", "r²SCAN single point, 10 runs: from 57 s (10 atoms, 720 k-points) to 8.4 min (60 atoms, 120 k-points) on 16 vCPUs (AMD EPYC), summing to 38 min.", "r²SCAN relaxation in a fixed cell, 13 runs (60 atoms, 12 k-points): from 49 s (4 steps) to 2.8 min (11 steps) on 16 vCPUs (AMD EPYC), summing to 18 min.", "Together these used 15 vCPU-hours.", "Its runs, timed or not, include those on the perfect crystal, but not any shared ones behind its elements' energies and its competing phases."]}}